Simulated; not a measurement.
{"formula": "La5Zn2Te", "space_group": "I4/mcm", "property": "Bader charges", "method": {"name": "r²SCAN, with Bader's analysis of the density", "program": "our DFT code", "known_error": "In our tests on over 100 crystals, our DFT code's and VASP's mean charges of an element differed by 0.01 e in the median, and by about 0.3 e at most, in perchlorates, where our DFT code's match a calculation with all the electrons."}, "notes": ["Sites are numbered by element in the order of the structure's list, and are given only where an element's atoms differ by 0.05 e or more.", "A Bader charge is not an oxidation state: in a salt it's usually smaller, and in an alloy it also counts how the atoms share the space.", "Our own script averages the atoms' charges, and gives any maximum of the density on a bond between two like atoms of a non-metal or metalloid to those atoms.", "The values leave out spin–orbit coupling."], "caution": "Some of these results are doubtful; see the notes after them.", "structure": {"cell": {"a": 8.725, "c": 12.926}, "sites": [["La", "4c", 0, 0, 0], ["La", "16l", 0.1526, 0.6526, 0.143], ["Zn", "8h", 0.3553, 0.8553, 0], ["Te", "4a", 0, 0, 0.25]], "relaxed_in": "r²SCAN", "starting_structure": "a calculated one from the Alexandria database"}, "values": {"mean_charges_e": null}, "ground_state": {"method": "r²SCAN", "program": "our DFT code", "energy_above_hull_meV_per_atom": 43, "magnetic_order": "ferromagnetic", "kind_of_order_is_decided_in_this_method": false}, "notes_on_the_results": {"notes": ["A run for this analysis departs from the ground state's: a moment differs by 0.22 μB. So one of the two isn't converged, or they are in different states. For that reason its figures, which follow, don't count as the crystal's values.", "Bader charges, in e, as each element's mean: La +0.91, Zn −1.52 and Te −1.53.", "Where an element's atoms differ, their charges by site are: La1 +1.10 and La2 +0.87.", "The atoms' regions have mean volumes, in Å³, of: La 28.9, Zn 30.3 and Te 41.1.", "The remaining notes are on the crystal's structure and ground state.", "The magnetic order is undecided, since the lowest states are too close to rank with confidence. DFT often gives a metal weak moments that the real one lacks, so this one's may not be real."]}, "run_times": {"this_property": ["Our DFT code, r²SCAN single point with Bader charges, 2 runs (16 atoms, 200 k-points, spin-polarised): 61 to 96 s each on 16 vCPUs (AMD EPYC)."]}}